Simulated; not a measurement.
{"step": "Si–H + H in a bond of the channel → bare Si + H₂, in a cell of charge −1", "site": "a dangling bond on Si, backed by three C", "place": "0.6 Å into the 4H-SiC from interface 1, the Si face, (0001), of 4H-SiC under SiO₂", "stack": "SiO₂ on the polar faces of 4H-SiC (model 3)", "series": ["H that takes the H off one passivated site (at H183, a dangling bond on Si, backed by three C) in a stack of SiO₂ on the polar faces of 4H-SiC (model 3), by that H"], "model": "The clean cell has 280 atoms and is 11.1 × 11.1 Å in the plane. It repeats 15 Å of 4H-SiC and 12 Å of amorphous SiO₂, with no vacuum. In the plane the 4H-SiC has r²SCAN's lattice constant (a = 3.078 Å). The film is one small, fully bonded network of about 2.2 g/cm³, which stands in for the glass. Interface 1 has 11 Si–O bonds to the film, with one C adatom on a hollow between three Si (the H3 site). Interface 2 has six C–Si and three C–O bonds to the film. The cell is one of 48 networks that were annealed by switching bonds under a model of springs, with eight H atoms on chosen sorts of site. The learned potential PET-MAD relaxed the lowest, and r²SCAN chose among eight for a low energy, a clean gap, a small field in the channel and a usual density. The cell was aged until 47 anneals and pushes with PET-MAD proposed nothing that r²SCAN put 0.01 eV lower. r²SCAN then relaxed its atoms and its period. A real interface has many local structures, and this is only one.", "method": "Plane-wave PAW DFT in our DFT code, with waves that fade out about a cutoff of 510 eV and end at 561, the one k-point (¼, ¼, ¼) and 0.01 eV of Gaussian smearing. A model of springs sketched routes for this step, with its possible partners and the sides from which they meet. A learned potential followed those, and proposed 4 routes. The meta-GGA r²SCAN took a single point at each one's top, and relaxed the ends of the lowest 1, with all atoms free in a fixed lattice. It ran a climbing-image nudged elastic band of five inner images on 1 of them. The screened hybrid HSE06 then relaxed that route's ends and band again. The values in the double range-separated hybrid HISS are single points on HSE06's structures. A charge's periodic images are removed by this study's own solution of Komsa and Pasquarello's model for layered dielectrics. A band edge is the bulk's in the same functional, lined up by the potential in its layer. Every functional's start, top and end were solved with a search for lower electronic states. This is one step at one site of one model, and another mechanism can be lower. The energies have no vibrations, tunnelling or temperature.", "known_errors": "Against 10 measured activation energies of H₂'s reaction with dangling bonds and of the H's loss, with zero-point terms, HSE06 was 0.35 eV off on average (16% of their size). That missed our marks, but beat predicting no change between like cases. The others' mean misses were: HISS 0.36 eV (17%), r²SCAN 0.39 eV (18%). At the Si and Ge of a channel, its barriers counted from H₂ in the gas were on average 0.33 eV too low (21%), and its energies to free an H atom 0.48 eV too high (18%). Some of the measured barriers count from H₂ dissolved in the oxide, which could move that first error by 0.1 eV (6%) either way. Those are all in Si, SiGe, SiC or SiO₂, and no other material's, passivant's or step's energy was checked. This stack's HSE06 barrier for holes from 4H-SiC into amorphous SiO₂, at its (0001) face, is 0.30 eV (11%) under the median of 4 laboratories' measurements, which span 1.1 eV. This stack's HSE06 barrier for electrons from the valence edge of 4H-SiC into amorphous SiO₂, at its (0001) face, is 1.05 eV (18%) under one laboratory's measurement. In 162 cases drawn at random, a wider search from another seed found a top over 0.1 eV lower in r²SCAN for 11, by up to 1.05 eV (65% of its barrier). In 124 cases, VASP's r²SCAN barrier on the same structures differed by 0.01 eV on average (0.9%). A site alone was relaxed once from the clean stack's structure, with no search for lower forms. ", "notes": ["In HSE06 and r²SCAN H282 starts on Si172 alone, and not midway in a bond."], "conventions": "The reaction energy is the end's less the start's. Each is this route's own local minimum, with the reactants or the products side by side, and their lowest form can lie well under it. Atoms keep their numbers in the clean stack, but for added ones and the site's own H, which follow those, and z runs across the layers. Each near atom is given in one periodic image, so a bond may cross the cell's edge. An IAO charge is an atom's charge in our DFT code's intrinsic atomic orbitals. This thin cell's gap is wider than the bulk's, so it can hold a carrier on atoms that it would leave in a thick layer.", "bonds_in_HSE06": {"broken": ["Si172–H282", "Si179–H281"], "formed": ["H281–H282"]}, "barrier_eV": {"HSE06": 1.6, "HISS": 1.78, "r²SCAN": 1.55}, "reverse_barrier_eV": {"HSE06": 0.93, "HISS": 1.01, "r²SCAN": 0.91}, "reaction_energy_eV": {"HSE06": 0.68, "HISS": 0.77, "r²SCAN": 0.64}, "eV over the neutral dangling bond alone, H₂ in the gas and an electron at the conduction edge of 4H-SiC": {"start": {"HSE06": -0.98, "HISS": -1.16, "r²SCAN": -0.86}, "top": {"HSE06": 0.62, "HISS": 0.62, "r²SCAN": 0.69}, "end": {"HSE06": -0.31, "HISS": -0.39, "r²SCAN": -0.22}}, "agreement_of_the_functionals": {"spread_of_the_barrier": "0.23 eV, or 14% of HSE06's barrier", "all_give_the_reaction_energy_one_sign": true}, "paths": {"HSE06": {"distance_along_it_angstrom": [0.0, 0.77, 1.46, 2.87, 4.13, 5.38, 6.97], "uncorrected_energy_eV": [0.0, 0.68, 1.61, 1.11, 0.82, 0.74, 0.69], "lengths_angstrom": {"C165–H282": [2.35, 2.4, 2.61, 3.44, 3.89, 4.31, 5.08], "Si172–H282": [1.59, 1.6, 2.13, 3.06, 3.7, 4.21, 4.83], "Si179–H281": [1.48, 1.51, 1.81, 2.33, 2.69, 3.26, 4.27], "H281–H282": [2.14, 1.47, 0.84, 0.76, 0.75, 0.75, 0.74]}}, "r²SCAN": {"distance_along_it_angstrom": [0.0, 1.36, 2.59, 3.83, 4.82, 6.46, 6.86], "uncorrected_energy_eV": [0.0, 1.56, 1.12, 0.8, 0.73, 0.67, 0.66], "lengths_angstrom": {"C165–H282": [2.35, 2.64, 3.39, 3.89, 4.14, 4.85, 5.05], "Si172–H282": [1.59, 2.16, 3.01, 3.67, 4.01, 4.56, 4.77], "Si179–H281": [1.48, 1.81, 2.26, 2.65, 3.05, 4.07, 4.29], "H281–H282": [2.14, 0.84, 0.76, 0.75, 0.75, 0.74, 0.74]}}}, "hydrogen's_vibrations_in_r²SCAN": {"moving_atoms_with_all_others_held": ["H281", "H282"], "harmonic_modes_per_cm": {"start": [741, 804, 1047, 1215, 1674, 2187], "top": ["280i", 603, 673, 983, 1220, 2782], "end": [111, 155, 205, 280, 366, 4396]}, "zero_point_energy_to_add_eV": {"barrier": {"H": -0.087, "D": -0.062}, "reverse_barrier": {"H": 0.046, "D": 0.033}, "reaction_energy": {"H": -0.134, "D": -0.094}}}, "rates": {"about": "Estimates as (kT/h) exp(−barrier/kT), with any zero-point term above, and with no entropy or tunnelling. They are for atoms that already lie as at that end, so the supply of a reactant isn't in them. A barrier under 0.15 eV has none, nor has a path with no top between its ends, or an end that is held or that lies over a dip. The isotope ratio is from the harmonic partition functions of the modes above. An error of 0.1 eV is a factor of 18 at 125 °C, and of 6 at 400 °C.", "forward at 125 °C": {"log10_per_second": {"HSE06": -6.2, "HISS": -8.5, "r²SCAN": -5.6}, "spread_in_decades": 2.9, "rate_over_that_with_D_for_every_moving_H": 2.0}, "forward at 400 °C": {"log10_per_second": {"HSE06": 1.8, "HISS": 0.5, "r²SCAN": 2.2}, "spread_in_decades": 1.7, "rate_over_that_with_D_for_every_moving_H": 1.6}, "reverse at 125 °C": {"log10_per_second": {"HSE06": 0.6, "HISS": -0.4, "r²SCAN": 0.8}, "spread_in_decades": 1.2, "rate_over_that_with_D_for_every_moving_H": 1.7}, "reverse at 400 °C": {"log10_per_second": {"HSE06": 5.8, "HISS": 5.2, "r²SCAN": 6.0}, "spread_in_decades": 0.8, "rate_over_that_with_D_for_every_moving_H": 1.8}}, "electrons_in_HSE06": {"gap of 4H-SiC, eV": 3.13, "start": {"iao_charges": {"H281": -0.12, "H282": -0.27, "Si179": 0.9, "C165": -1.07, "Si172": 1.15}, "localised orbitals over the valence edge of 4H-SiC": [{"eV": 0.53, "spin": "both", "filling": 1.0, "largest_shares": {"H282": 0.29, "C165": 0.11, "C151": 0.1, "C156": 0.08}}]}, "top": {"iao_charges": {"H281": 0.04, "H282": -0.1, "Si179": 0.41, "C165": -1.02, "Si172": 1.2}, "localised orbitals over the valence edge of 4H-SiC": [{"eV": 2.51, "spin": "both", "filling": 1.0, "largest_shares": {"Si179": 0.33, "H281": 0.13, "H282": 0.12, "C163": 0.06}}]}, "end": {"iao_charges": {"H281": 0.01, "H282": -0.01, "Si179": 0.24, "C165": -1.03, "Si172": 1.27}, "localised orbitals over the valence edge of 4H-SiC": [{"eV": 2.35, "spin": "both", "filling": 1.0, "largest_shares": {"Si179": 0.55}}]}}, "ends_in_HSE06": {"start": [{"atom": "H281", "bonds_angstrom": {"Si179": 1.478}}, {"atom": "H282", "bonds_angstrom": {"Si172": 1.594}}, {"atom": "Si179", "bonds_angstrom": {"H281": 1.478, "C153": 1.899, "C165": 1.901, "C163": 1.932}, "bond_angles_degrees": [102.9, 106.5, 110.3, 111.0, 112.8, 113.0]}, {"atom": "C165", "bonds_angstrom": {"Si180": 1.86, "Si150": 1.892, "Si179": 1.901, "Si172": 1.966}, "bond_angles_degrees": [100.3, 108.2, 109.2, 110.7, 113.9, 114.2]}, {"atom": "Si172", "bonds_angstrom": {"H282": 1.594, "O233": 1.714, "C156": 1.94, "C165": 1.966, "C151": 2.067}}], "end": [{"atom": "H281", "bonds_angstrom": {"H282": 0.745}}, {"atom": "H282", "bonds_angstrom": {"H281": 0.745}}, {"atom": "Si179", "bonds_angstrom": {"C153": 1.998, "C163": 2.014, "C165": 2.02}, "bond_angles_degrees": [100.3, 102.0, 104.8]}, {"atom": "C165", "bonds_angstrom": {"Si180": 1.877, "Si172": 1.897, "Si150": 1.914, "Si179": 2.02}, "bond_angles_degrees": [106.8, 106.8, 108.3, 109.0, 112.2, 113.9]}, {"atom": "Si172", "bonds_angstrom": {"O233": 1.683, "C151": 1.887, "C165": 1.897, "C156": 1.917}, "bond_angles_degrees": [102.4, 108.2, 108.7, 109.2, 109.5, 118.3]}]}, "near_atoms_in_HSE06_angstrom": {"start": {"H282": [0.06, 0.01, -0.51], "H281": [-1.86, -0.8, -0.04], "O233": [0.77, 1.94, 0.28], "Si172": [0.45, 1.34, -1.3], "O264": [1.8, -1.32, 0.14], "Si179": [-1.67, -0.73, -1.5], "Si171": [1.36, -1.4, -1.47], "C165": [-1.31, 1.03, -2.12], "C156": [1.83, 0.28, -2.14], "C153": [-0.36, -1.95, -2.13], "Si198": [1.76, 2.93, 1.09], "O221": [-2.93, 2.21, 0.08], "Si180": [-2.63, 2.21, -1.56], "O271": [-1.22, -3.63, -0.02], "C151": [0.86, 3.18, -2.15], "O227": [-0.81, -0.77, 3.9], "Si178": [-0.89, -3.68, -1.65], "Si150": [-1.27, 1.0, -4.02], "C163": [-3.37, -1.34, -2.19], "Si138": [-0.38, -1.96, -4.05], "O219": [0.92, 1.41, 4.28], "C124": [0.03, -0.23, -4.66], "O260": [-4.69, -0.23, -0.08], "Si166": [-0.47, 4.42, -1.66], "Si167": [2.61, 3.66, -1.61], "Si177": [-4.65, -0.11, -1.71], "C159": [-2.21, 3.96, -2.16], "C164": [-4.28, 1.66, -2.28], "Si136": [0.87, 3.18, -4.03], "C121": [-0.84, 2.71, -4.69], "C135": [-2.95, 0.45, -4.72], "O250": [-2.79, 4.2, 4.23]}, "top, those over 0.1 Å from the start": {"H282": [0.0, 0.0, 0.0], "H281": [-0.76, -0.35, 0.06], "Si172": [0.49, 1.52, -1.4], "Si179": [-1.77, -0.78, -1.38]}, "end, those over 0.1 Å from the start": {"H282": [-1.48, 2.02, 2.92], "H281": [-1.56, 1.68, 2.26], "O233": [0.73, 1.82, 0.18], "Si172": [0.5, 1.55, -1.47], "O264": [1.53, -1.25, 0.13], "Si179": [-1.67, -0.76, -1.25], "C165": [-1.23, 1.04, -2.06], "Si198": [1.68, 2.83, 1.05]}}, "run_times": ["r²SCAN relaxation in our DFT code (280 atoms): 40 s on 16 vCPUs (AMD EPYC).", "r²SCAN single point with a search for lower states in our DFT code, 5 runs (279 to 281 atoms): 90 to 212 s each on 16 vCPUs (AMD EPYC, Intel Xeon).", "sketches of the reaction's routes from a model of springs: 4 s on 2 vCPUs (AMD EPYC).", "searches for saddles and their ends with a learned potential, and not DFT (281 atoms): 109 s on one shared H100.", "r²SCAN single point in our DFT code, 4 runs (281 atoms): 28 to 233 s each on 16 vCPUs (AMD EPYC, AMD EPYC 9755, Intel Xeon).", "r²SCAN relaxation of a reaction's end in our DFT code, 3 runs (279 to 281 atoms): 78 to 304 s each on 16 vCPUs (AMD EPYC, Intel Xeon).", "r²SCAN elastic band in our DFT code (281 atoms): 1,965 s on 16 vCPUs (Intel Xeon).", "HSE06 relaxation in our DFT code (280 atoms): 263 s on 16 vCPUs (AMD EPYC).", "HSE06 single point with a search for lower states in our DFT code, 2 runs (279 to 280 atoms): 27 to 31 s each on one H200.", "HSE06 relaxation of a reaction's end in our DFT code, 2 runs (281 atoms): 347 to 939 s each on 16 vCPUs (Intel Xeon).", "HSE06 elastic band in our DFT code (281 atoms): 1,659 s on 32 vCPUs (AMD EPYC).", "HSE06 single point with a search for lower states in our DFT code, 3 runs (281 atoms): 837 to 956 s each on 32 vCPUs (AMD EPYC 9755).", "HSE06 relaxation of a reaction's end in our DFT code (279 atoms): 16 s on one H200.", "HISS single point with a search for lower states in our DFT code, 3 runs (281 atoms): 887 to 1,488 s each on 32 vCPUs (AMD EPYC 9755, Intel Xeon).", "HISS single point with a search for lower states in our DFT code, 2 runs (279 to 280 atoms): 42 to 70 s each on one H200.", "r²SCAN displacements of hydrogen in our DFT code, 3 runs (281 atoms): 244 to 861 s each on 16 vCPUs (AMD EPYC, Intel Xeon)."]}